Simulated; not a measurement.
{"formula": "CsAtF", "space_group": "I4/mmm", "property": "electric field gradients and quadrupole couplings", "method": {"name": "r²SCAN+rVV10", "program": "dft", "known_error": "In our tests on 74 crystals, 83 quadrupole couplings of various elements lay typically 10% from the measured ones, and within 25% four times in five, though small ones can be far off."}, "notes": ["The gradients are for atoms at rest. Vzz is the tensor's principal value of largest size. A coupling is the size of eQVzz/h, for the isotope's tabulated quadrupole moment Q (Stone, IAEA, INDC(NDS)-0833, 2021).", "Spin–orbit coupling is left out, which can move the gradients at and beside At. In our tests it moved some heavy elements' by next to nothing, and Bi's in Bi₂Se₃ by over half.", "We haven't compared a gradient at At with measurement, so the known error doesn't cover it.", "The remaining notes are on the crystal's structure and ground state.", "Nearly all the compounds of At from which the hull is built are copies of like elements' compounds, so a missing competing phase is likelier than usual.", "Spin–orbit coupling, left out unless a result names it, is strong in At. In our r²SCAN tests it raised four astatides' formation energies by 0.2 eV per At atom, lowered KAtF₄'s by as much, and narrowed the astatides' gaps by up to 0.9 eV.", "The gap in r²SCAN+rVV10 is typically 20 to 30% too narrow, by our tests.", "With spin–orbit coupling a gap in r²SCAN+rVV10 is usually too narrow, so it needn't be nearer the real one than the gap without."], "values": {"sites": {"Cs": {"Vzz_1e21_V_per_m2": -0.38, "asymmetry": 0.0, "Vzz_axis": "along c (towards a neighbouring F)", "isotope": "133Cs", "quadrupole_coupling_size_MHz": 0.031, "highest_NQR_line_MHz": 0.007}, "At": {"Vzz_1e21_V_per_m2": 274, "asymmetry": 0.0}, "F": {"Vzz_1e21_V_per_m2": 3.66, "asymmetry": 0.0}}}, "structure": {"cell": {"a": 4.357, "c": 21.853}, "sites": [["Cs", "4e", 0, 0, 0.1795], ["At", "4e", 0, 0, 0.4332], ["F", "4e", 0, 0, 0.3116]], "relaxed_in": "r²SCAN+rVV10", "starting_structure": "a guess, made by putting other elements into another crystal's structure, with its cell estimated from like compounds, by learned potentials and a fit to DFT's volumes"}, "ground_state": {"method": "r²SCAN+rVV10", "program": "dft", "energy_above_hull_meV_per_atom": 12, "magnetic_order": "none"}, "run_times": {"this_property": ["r²SCAN+rVV10 single point with electric field gradients (6 atoms, 243 k-points): 9 s on 4 vCPUs (AMD EPYC)."]}}